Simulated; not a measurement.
{"formula": "TiV8", "space_group": "C2/m", "property": "magnetic ground state among collinear orders", "method": {"name": "r²SCAN", "program": "dft", "known_error": "On metals of V to Ni other than oxides and halides in our tests, it told rightly whether a magnet has a net moment or is an antiferromagnet in 82 of 96, made strong magnets' net moments 14% too large on average, and gave moments to 13 of 22 that have no magnetic order."}, "notes": ["The moments are spins alone, and a site's is that within a sphere whose radius is about 0.4 of its atom's shortest bond.", "A label such as V3 counts that element's sites, in the structure's order.", "r²SCAN can give a metal moments that are too large, or that the real one lacks, and can choose the wrong order."], "caution": "Some of these results are doubtful; see the notes after them.", "structure": {"cell": {"a": 9.151, "b": 4.277, "c": 7.87, "beta": 124.39}, "sites": [["Ti", "2a", 0, 0, 0], ["V", "4i", 0.0032, 0, 0.664], ["V", "4i", 0.3283, 0, 0.6609], ["V", "4i", 0.3342, 0, 0.0078], ["V", "4i", 0.339, 0, 0.341]], "relaxed_in": "r²SCAN", "starting_structure": "a calculated one from the Alexandria database"}, "values": {"magnetic_order": "antiferromagnetic", "kind_of_order_is_decided_in_this_method": true, "net_moment_μB_per_formula_unit": 0.0, "site_moments_μB": {"V3": [1.42, -1.42], "V2": [1.06, -1.06], "V1": [1.26, -1.26], "V4": [0.14, -0.14]}}, "ground_state": {"method": "r²SCAN", "program": "dft", "energy_above_hull_meV_per_atom": 0}, "notes_on_the_results": {"notes": ["By their coarse meshes of k-points, the list's energies can be several meV off.", "The crystal's relaxation moved far from the starting structure.", "The crystal's relaxation began in space group I4/mmm with 9 atoms in the primitive cell, and didn't keep that symmetry.", "Spins are opposed in all of the V1–V1 pairs at 2.55 Å and in all of the V3–V3 pairs at 2.60 Å. The spins form alternating (1 1 −1) layers, 1.2 to 2.5 Å apart. In the usual tetragonal axes of the undistorted crystal, they are (101) layers.", "This is the lowest state found from 41 collinear starts. The list's distances and energies, per magnetic atom, are from rougher runs with fewer k-points, on one structure from earlier in the search, far from the final one. The order that ends lowest has all of V–V at 2.60 Å, none at 2.65 Å and all at 2.80 Å opposed. With the two compared states relaxed and with the full k-points, this state lies 56 meV per magnetic atom below the state without moments. The list leaves out further states, from −51 up. The atoms that count as magnetic here are 3/4 of the V.", "The state without moments gains 108 meV per magnetic atom by a distortion that changes the crystal's symmetry, to which an opposed order led, and the comparison allows for that."]}}